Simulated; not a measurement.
{"formula": "MgIr4Si6", "space_group": "I-42m", "property": "electric field gradients and quadrupole couplings", "method": {"name": "r²SCAN", "program": "dft", "known_error": "These runs use's own PAW data, which differ from the ground state's."}, "notes": ["The gradients are for atoms at rest. Vzz is the tensor's principal value of largest size. A coupling is the size of eQVzz/h, for the isotope's tabulated quadrupole moment Q (Stone, IAEA, INDC(NDS)-0833, 2021). A site's number counts its element's sites in the structure's order.", "Spin–orbit coupling is left out, which can move the gradients at and beside Ir. In our tests it moved some heavy elements' by next to nothing, and Bi's in Bi₂Se₃ by over half."], "caution": "Some of these results are doubtful; see the notes after them.", "structure": {"cell": {"a": 6.312, "c": 8.802}, "sites": [["Mg", "2a", 0, 0, 0], ["Ir", "8i", 0.1925, 0.1925, 0.4161], ["Si", "4c", 0, 0.5, 0], ["Si", "8i", 0.1561, 0.1561, 0.7012]], "relaxed_in": "r²SCAN", "starting_structure": "a guess, made by putting other elements into a known structure and scaling its cell"}, "values": {"sites": {"Mg": {"Vzz_1e21_V_per_m2": 2.35, "asymmetry": 0.0, "isotope": "25Mg", "quadrupole_coupling_size_MHz": 11.3, "highest_NQR_line_MHz": 3.39}, "Ir": {"Vzz_1e21_V_per_m2": -5.08, "asymmetry": 0.7, "Vzz_axis": "along c (towards a neighbouring Si)", "isotope": "191Ir", "quadrupole_coupling_size_MHz": 100, "highest_NQR_line_MHz": 54.1}, "Si1": {"Vzz_1e21_V_per_m2": 7.43, "asymmetry": 0.44}, "Si2": {"Vzz_1e21_V_per_m2": -6.24, "asymmetry": 0.37}}}, "ground_state": {"method": "r²SCAN", "program": "dft", "energy_above_hull_meV_per_atom": 74, "magnetic_order": "none"}, "notes_on_the_results": {"notes": ["By Löwdin's projections in the DFT code, Ir's d orbitals hold 8.16 electrons, and dxy + dx²−y² − (dxz + dyz)/2 − dz² is +0.05, with z along the axis of Vzz. These counts move charge from anions to cations, so they compare only between sites with like neighbours, and to about 0.03 electron. A positive imbalance makes Vzz more positive, but uneven p orbitals, which aren't counted, often outweigh it.", "The gradient at Ir is less sure than the known error says.", "At Mg, Si1 and Si2, a coarser mesh of k-points may change the gradient by up to a quarter, or by 0.04 × 10²¹ V/m² where it is small."]}, "run_times": {"this_property": ["r²SCAN single point with electric field gradients (11 atoms, 10×10×10 k-mesh): 43 s on 4 vCPUs (Intel Xeon).", "r²SCAN single point with electric field gradients on a coarser k-mesh as a check (11 atoms, 8×8×8 k-mesh): 50 s on 4 vCPUs (Intel Xeon).", "r²SCAN single point (11 atoms, 8×8×8 k-mesh): 23 s on 4 vCPUs (AMD EPYC).", "Together these used 7.7 vCPU-minutes."]}}